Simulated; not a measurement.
{"formula": "Nb2Co21B6", "space_group": "Fm-3m", "property": "orbital make-up of the electronic states", "method": {"name": "r²SCAN, with Löwdin's projections of the states", "program": "our DFT code", "known_error": "In our tests on 61 crystals, our DFT code and VASP agreed within 0.05 eV on a centre and 1 point on a share nine times in ten, but another choice of orbitals often changes a share by 10 to 60% of itself, and typically moves a centre by 0.1 eV, or by 0.3 for an early metal's d and 0.7 for a metal's p."}, "notes": ["Our DFT code projects the states on free atoms' orbitals, made orthogonal by Löwdin's method, and our own script averages over energy, so counts and shares are approximate.", "A shell's centre is the mean energy of the middle 80% of its filled states, over all its element's atoms, and its marks are the means around their 10% and 90% points. Its count includes its share of the bonds, so a formally empty shell has one too.", "Energies are from the Fermi level, and states are counted down to −12 eV, or −17 for Nb 4d and B 2p. A shell may have gaps between its marks, so its centre is a mean and needn't be a level. Weight in a distant band can pull a mark far out, and the centre too.", "Densities of states are of both spins, and are converged to about 5%, except beside narrow peaks and in dips. Those at the Fermi level are averaged over about 0.1 eV, so beside a steep edge they take in its tail.", "The rest of the states lies in shells that aren't named, such as most elements' outer s, or in no orbital, as between the atoms. Most metals' empty p shells aren't projected on, so their neighbours' counts and shares take in part of that weight.", "The remaining notes are on the crystal's structure and ground state.", "r²SCAN puts the magnetic metals Cr, Fe and Co too low in energy beside many of their compounds, so one that has been made can seem unstable, most of all where that element is among its competing phases.", "r²SCAN can give a metal moments that are too large, or that the real one lacks, and can choose the wrong order."], "structure": {"cell": {"a": 10.455}, "sites": [["Nb", "8c", 0.25, 0.25, 0.25], ["Co", "4a", 0, 0, 0], ["Co", "32f", 0.3834, 0.3834, 0.3834], ["Co", "48h", 0, 0.1713, 0.1713], ["B", "24e", 0.2743, 0, 0]], "relaxed_in": "r²SCAN", "starting_structure": "a calculated one from the Materials Project"}, "values": {"filled_shells": {"Nb 4d": {"electrons_per_atom": 4.3, "centre_eV": -3.22, "lower_mark_eV": -5.4, "upper_mark_eV": -1.1}, "Co 3d": {"electrons_per_atom": 7.8, "centre_eV": -2.58, "lower_mark_eV": -4.8, "upper_mark_eV": -0.7}, "B 2p": {"electrons_per_atom": 2.9, "centre_eV": -4.68, "lower_mark_eV": -6.8, "upper_mark_eV": -1.9}}, "states_at_the_fermi_level_per_eV_per_atom": 0.71, "mean_states_per_eV_per_atom_in_ranges_from_the_fermi_level": {"−1.5 to 0 eV": 1.04, "−0.3 to 0 eV": 0.74, "0 to 0.3 eV": 0.85, "0 to 1.5 eV": 0.74}, "shares_at_the_fermi_level_percent": {"Co 3d": 81, "B 2p": 5, "Nb 4d": 4, "the rest": 10}, "states_at_the_fermi_level_per_eV_per_atom_of_its_element": {"Nb 4d": 0.42, "Co 3d": 0.8, "B 2p": 0.16}}, "ground_state": {"method": "r²SCAN", "program": "our DFT code", "energy_above_hull_meV_per_atom": 22, "magnetic_order": "ferromagnetic"}, "notes_on_the_results": {"notes": ["Within 1.5 eV of the Fermi level the density of states, per eV and atom and averaged over about 0.1 eV, is highest (1.56) at the lower end of that range. Within 1.5 eV of the Fermi level it is lowest (0.41) at +0.45 eV."]}, "run_times": {"this_property": ["Our DFT code, r²SCAN single point with density of states (29 atoms, 6×6×6 k-mesh, 11×11×11 k-mesh for the density of states, spin-polarised): 6.2 min on 16 vCPUs (AMD EPYC)."]}}